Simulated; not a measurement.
{"formula": "CsLaBeSe3", "space_group": "Cmcm", "property": "refractive index and optical absorption", "method": {"name": "r²SCAN+rVV10 by independent particles, moved to HSE06's gap, without excitons, local fields, phonons or spin–orbit coupling", "program": "dft", "known_error": "In our tests on 54 crystals with direct gaps over 1.2 eV, it missed the refractive index measured below the gap by 3% on average, while Abbe numbers were about a quarter too high, and absorption near the edge was often only half the measured."}, "notes": ["r²SCAN+rVV10 misplaces the f levels of La, so the transitions from or to them are unreliable.", "The onsets share the error of HSE06's gap. In our tests on 150 semiconductors to which it gave 1 to 4 eV, HSE06 missed the measured gap by 0.3 eV on average, and was up to about 1 eV too narrow in ionic ones.", "Coordinates of k are in the reciprocal axes of the conventional cell.", "The remaining notes are on the crystal's structure and ground state.", "The gap in r²SCAN+rVV10 is typically 20 to 30% too narrow, by our tests."], "caution": "Some of these results are doubtful; see the notes after them.", "values": {"refractive_index_at_long_wavelengths": 2.22, "electronic_permittivity": 4.91, "refractive_index_at_589_nm": 2.33, "refractive_index_at_589_nm_by_polarisation": {"along a": 2.38, "along b": 2.23, "along c": 2.39}, "birefringence_at_long_wavelengths": 0.124, "birefringence_at_589_nm": 0.157, "abbe_number": 13, "onset_of_direct_absorption_at_1_per_μm_eV": 3.29, "onset_above_band_gap_eV": 0.21, "onset_of_direct_absorption_at_10_per_μm_eV": 3.79, "direct_absorption_at_589_nm_per_μm": 0, "efficiency_of_an_ideal_solar_cell_0.5_μm_thick_by_direct_absorption_percent": 2.2}, "structure": {"cell": {"a": 4.226, "b": 15.643, "c": 11.383}, "sites": [["Cs", "4c", 0, 0.2639, 0.25], ["La", "4a", 0, 0, 0], ["Be", "4c", 0, 0.5454, 0.25], ["Se", "4c", 0, 0.9534, 0.25], ["Se", "8f", 0, 0.3805, 0.5846]], "relaxed_in": "r²SCAN+rVV10", "starting_structure": "a calculated one from the Open Quantum Materials Database"}, "ground_state": {"method": "r²SCAN+rVV10", "program": "dft", "energy_above_hull_meV_per_atom": 65, "magnetic_order": "none"}, "notes_on_the_results": {"notes": ["Every transition is moved up by 0.44 eV, which makes the least direct gap 3.19 eV, as in HSE06. The band gap in HSE06 is 3.08 eV, and without phonons nothing is absorbed between the two.", "The transition across r²SCAN+rVV10's least direct gap, at the zone-boundary point k = (0, 1, 0), is forbidden or nearly so: its Kane energy 2|p|²/m is under 0.01 eV. The first transition at that point whose mean Kane energy is 1 eV or more lies 0.63 eV higher.", "Some polarisation reaches 1 per μm at 3.23 eV, and at 3.61 eV all of them do, a spread of 0.38 eV. By axis, it is first reached at 3.23 eV along a, 3.61 eV along b and 3.33 eV along c.", "Up to 10 eV, the mean ε₂, smoothed by 0.1 eV, has peaks of 6.9 at 5.4 eV and 8.4 at 6.6 eV.", "Sunlight (AM1.5G) offers 1.5 mA/cm² above the band gap of 3.08 eV, of which a film 500 nm thick on a mirror, with no reflection at its front, absorbs 0.9 by direct transitions. With only the radiative loss of a perfect absorber with that gap, a film's efficiency would be 2.2%.", "Spin–orbit coupling, which is left out, narrows the band gap by 0.10 eV, and may move the onsets by as much."]}, "run_times": {"this_property": ["HSE06 single point with band energies (12 atoms, 24 k-points, bands at 4 k-points): 30 s on 16 vCPUs (Intel Xeon).", "r²SCAN+rVV10 single point with independent-particle optics (12 atoms, 81 k-points, 160 bands, k·p interpolation between the k-points): 1.9 min on 4 vCPUs (Intel Xeon).", "r²SCAN+rVV10 single point with independent-particle optics (12 atoms, 81 k-points, 1 k-point for the optics, 52 empty bands): 55 s on 4 vCPUs (Intel Xeon).", "Together these used 19 vCPU-minutes."]}}